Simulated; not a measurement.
{"material": "A free film of anatase (I4₁/amd) TiO2 with (101) faces, 5 layers of cations thick, at its crystal's own lattice, bare", "series": ["A free film of anatase (I4₁/amd) TiO2 with (101) faces, at its crystal's own lattice, bare. What changes is the thickness."], "method": "Plane-wave PAW DFT in VASP 6.6.1, with static nuclei and a 600 eV cutoff, on a neutral periodic film of Ti10O20 with 14 Å of vacuum and a dipole correction. It was cut from the crystal's r²SCAN+rVV10 structure (indexed on a cell of 3.775, 3.775 and 9.530 Å at 90.0°, 90.0° and 90.0°), with a face of 3.775 × 5.462 Å at 69.8°. Energies are on a 2×3 k-mesh that is shifted off Γ. Levels are on a 4×2 one with Γ, which can miss a band's edge, and so are HSE06's energies, as differences from r²SCAN+rVV10's. One-shot HSE06 is HSE06's energy and levels on r²SCAN+rVV10's orbitals, without self-consistency. There is no vibrational energy, substrate or electrode. The learned potential PET-MAD, with an electrostatic term of ours, relaxed 234 arrangements of a face on 2 cuts of the crystal, with the inside held, and then 15 whole films. With its steps, r²SCAN+rVV10 relaxed 1 structure. No larger cell was searched, and no other phase unless the film fell into it. Every atom was free, with no symmetry. The other functionals' values are single points on that structure and on its crystal's. By our own marks, a film keeps its phase if at most a twentieth of its middle layers' bonds break, as few are new, and as vectors they lie within 0.35 Å of the crystal's on average. A bond that moves by over 1.2 Å counts as broken.", "known_errors": ["r²SCAN+rVV10's bare surface energies, as means over Wulff shapes, against 17 measured on oxides, nearly all by calorimetry on powders: 28% off on average (our mark is 25%), and 7 are too large in size; the changes between them are 79% off (mark 50%), and 37 of 49 go the right way. This missed our marks. The measurements disagree too: monoclinic ZrO2 has 3.45 J/m² by its heat of solution (Radha et al., 2009), and 1.93 by that of adsorbing water (Drazin and Castro, 2015).", "r²SCAN+rVV10's shifts of the outer atoms, against 18 from diffraction on TiO2, Al2O3, MgO and ZnO: 64% off on average (our mark is 40%), and 12 are too large in size; 16 of 18 have the right sign. This missed our marks.", "The crystals' ionisation energies in HSE06, one-shot or self-consistent, against 9 from photoemission on oxides and GaN: 7% off on average (our mark is 10%), and 3 are too large in size; the changes between them are 71% off (mark 50%), and 24 of 27 go the right way. This missed our marks.", "A search with twice the effort, from another seed, found a lower form, by over 0.02 J/m², in 0 of 40 bare films that keep their phase. The largest gain was 0.00 J/m², or 0% of their mean surface energy.", "The records give the forms so found, but a film with no such start may have missed as much.", "In PBEsol, Quantum ESPRESSO's energies for each area differ from VASP's by 1.1% on average, in 82 of our bare films.", "On average over the 83 of our bare TiO2 films that had both, one-shot HSE06 differs from self-consistent HSE06 by 1.2% in the energy for each area, -0.04 eV (-0.4%) in the ionisation energy and +0.40 eV (+10.1%) in the gap.", "All these functionals put the anatase, brookite and α-PbO₂-type crystals under rutile, but calorimetry has the first two 27 and 7 meV per cation over it (Ranade et al., 2002), so comparisons of TiO2's phases are biased against rutile."], "thickness_at_the_crystal's_density_nm": 1.75, "r²SCAN+rVV10_phase": "Of the 18 bonds that its middle has as cut, it has broken 0, and it has made 0 new. As vectors they lie 0.08 Å from the crystal's. The coordination there is 5.9. So it keeps its phase.", "energies": {"about": "The film's energy over that of its crystal, for the area of its two faces, so it's their mean.", "surface_energy_J_per_m2": {"r²SCAN+rVV10": 0.854, "r²SCAN": 0.676, "PBEsol": 0.594, "LDA": 0.792, "one-shot HSE06": 0.585, "HSE06": 0.597, "spread_as_percent_of_the_main_value": 31}, "the_compound's_usual_phase": "rutile (P4₂/mnm)", "the_film's_energy_over_that_phase's_crystal_meV_per_cation": {"r²SCAN+rVV10": 201.9, "r²SCAN": 120.7, "PBEsol": 80.0, "LDA": 155.5, "one-shot HSE06": 50.7, "HSE06": 52.5}, "its_own_crystal's_part_of_that_meV_per_cation": {"r²SCAN+rVV10": -4.3, "r²SCAN": -42.5, "PBEsol": -63.4, "LDA": -35.8, "one-shot HSE06": -90.5, "HSE06": -91.7}}, "r²SCAN+rVV10_stress": {"about": "The film's stress beyond its crystal's, as the mean of its two faces. It's positive where a face would shrink, and x is along the cell's first axis.", "surface_stress_N_per_m": {"xx": 2.29, "yy": 0.44, "xy": 0.0}}, "levels_eV": {"the_top's_vacuum_over_the_bottom's": {"r²SCAN+rVV10": -0.01, "r²SCAN": -0.01, "PBEsol": -0.01, "LDA": -0.01, "HSE06": -0.01}, "about_the_edges": "Against the vacuum beside each face. The film's own edges are its last filled and first empty levels, wherever in the film they lie. The crystal's edges are those of the bulk, placed by the mean potential at the middle layers' cations, so they leave out surface states and confinement.", "the_film's_own_edges": {"r²SCAN+rVV10": {"top": {"ionisation_energy": 7.7, "electron_affinity": 5.05}, "bottom": {"ionisation_energy": 7.71, "electron_affinity": 5.06}, "gap": 2.65}, "one-shot HSE06": {"top": {"ionisation_energy": 8.4, "electron_affinity": 4.23}, "bottom": {"ionisation_energy": 8.4, "electron_affinity": 4.24}, "gap": 4.16}, "HSE06": {"top": {"ionisation_energy": 8.43, "electron_affinity": 4.65}, "bottom": {"ionisation_energy": 8.44, "electron_affinity": 4.66}, "gap": 3.78}}, "the_crystal's_edges": {"r²SCAN+rVV10": {"top": {"ionisation_energy": 7.73, "electron_affinity": 5.19}, "bottom": {"ionisation_energy": 7.74, "electron_affinity": 5.19}, "gap": 2.54}, "one-shot HSE06": {"top": {"ionisation_energy": 8.43, "electron_affinity": 4.38}, "bottom": {"ionisation_energy": 8.44, "electron_affinity": 4.38}, "gap": 4.05}, "HSE06": {"top": {"ionisation_energy": 8.47, "electron_affinity": 4.8}, "bottom": {"ionisation_energy": 8.47, "electron_affinity": 4.8}, "gap": 3.67}}}, "r²SCAN+rVV10_structure": {"about": "Coordinations are Hoppe's effective ones, with their weighted bond lengths. An anion's charge is Bader's, with its hydrogens'. A face's anions are those down to 1.2 Å under its outer layer of cations.", "space_group_within_0.05_A": "C2/m", "its_cut_leaves_two_like_faces": true, "the_crystal": {"coordination": 6.0, "bond_A": 1.945, "bader_charge_e": 2.36, "anions": ["4 O on 3 cations at 1.95 Å, -1.18 e"]}, "layers_of_cations_from_the_top": {"coordination": [5.1, 5.9, 5.9, 5.9, 5.1], "bond_A": [1.918, 1.943, 1.943, 1.943, 1.918], "bader_charge_e": [2.3, 2.35, 2.36, 2.35, 2.3]}, "spacings_between_them_A": [3.517, 3.495, 3.495, 3.517], "their_changes_from_the_crystal's_percent": [0.2, -0.4, -0.4, 0.2], "each_face's_anions_and_any_foreign_ones_inside": {"top": ["1 O on 2 cations at 1.83 Å, -1.03 e", "2 O on 3 cations at 1.97 Å, -1.21 e"], "bottom": ["1 O on 2 cations at 1.83 Å, -1.03 e", "2 O on 3 cations at 1.97 Å, -1.21 e"]}, "cell_A": [[3.775, 0.0, 0.0], [1.887, 5.125, 0.0], [0.0, 0.0, 30.3]], "fractional_positions": {"O": "0.2204 0.5581 0.7690; 0.9262 0.1466 0.7475; 0.5679 0.8631 0.7227; 0.2847 0.4297 0.6908; 0.0652 0.8682 0.6550; 0.7755 0.4478 0.6245; 0.4212 0.1563 0.6064; 0.1337 0.7316 0.5763; 0.9194 0.1597 0.5391; 0.6323 0.7341 0.5092; 0.2773 0.4440 0.4908; 0.9903 0.0184 0.4609; 0.7763 0.4464 0.4237; 0.4887 0.0217 0.3936; 0.1346 0.7301 0.3756; 0.8448 0.3097 0.3449; 0.6256 0.7481 0.3092; 0.3422 0.3148 0.2773; 0.9840 0.0312 0.2525; 0.6896 0.6198 0.2310", "Ti": "0.3764 0.2464 0.7404; 0.1053 0.7882 0.7224; 0.2361 0.5267 0.6269; 0.9578 0.0828 0.6038; 0.0945 0.8095 0.5122; 0.8150 0.3685 0.4878; 0.9519 0.0951 0.3962; 0.6741 0.6513 0.3731; 0.8046 0.3897 0.2776; 0.5340 0.9315 0.2596"}}, "run_times": ["a crystal's r²SCAN+rVV10 relaxation in VASP, with steps from PET-MAD, 2 runs (6 atoms): 218 to 370 s each on 8 vCPUs (AMD EPYC, Intel Xeon).", "a search of the faces with the learned potential PET-MAD, 3 runs (30 atoms): 65 to 258 s each on 16 vCPUs (AMD EPYC, Intel Xeon).", "a film's r²SCAN+rVV10 relaxation in VASP, with steps from PET-MAD (30 atoms): 820 s on 16 vCPUs (AMD EPYC).", "relaxations with the learned potential PET-MAD (30 atoms): 27 s on 8 vCPUs (Intel Xeon).", "a film's single points in VASP, in r²SCAN+rVV10, r²SCAN, PBEsol and the LDA, with Bader's charges by critic2 (30 atoms): 786 s on 16 vCPUs (Intel Xeon).", "a film's one-shot HSE06 single point in VASP, after one in r²SCAN+rVV10 (30 atoms): 456 s on 16 vCPUs (Intel Xeon).", "a film's HSE06 single point in VASP, after one in r²SCAN+rVV10 (30 atoms): 4,225 s on 32 vCPUs (AMD EPYC).", "a crystal's single points in VASP, in r²SCAN+rVV10, r²SCAN, PBEsol and the LDA, with Bader's charges by critic2, 3 runs (6 atoms): 102 to 302 s each on 8 vCPUs (AMD EPYC, Intel Xeon).", "a crystal's one-shot HSE06 single point in VASP, after one in r²SCAN+rVV10, 3 runs (6 atoms): 72 to 351 s each on 8 vCPUs (AMD EPYC, Intel Xeon).", "a crystal's HSE06 single point in VASP, after one in r²SCAN+rVV10, 2 runs (6 atoms): 1,172 to 1,306 s each on 16 vCPUs (AMD EPYC).", "a crystal's HSE06 single point in VASP, after one in r²SCAN+rVV10 (6 atoms): 2,179 s on 32 vCPUs (AMD EPYC)."]}